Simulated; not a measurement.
{"formula": "MgZnO2", "space_group": "Pmc2_1", "property": "second-order optical susceptibility", "method": {"name": "r²SCAN perturbation theory to third order, for the electrons at low frequency with the ions held", "program": "The DFT code, with our own scripts for the figures over directions", "known_error": "In our tests on 17 crystals with gaps over 1.5 eV in r²SCAN, a main entry was typically 15% from the one measured with infrared light and at worst 3 times it, in NaNO₂, and small entries were far rougher."}, "notes": ["The response has local fields but no excitons, and keeps r²SCAN's own gap, which is about 2.7 eV on its k-mesh, though a mesh can miss the band edges.", "d is half of χ⁽²⁾, in Voigt's notation with x, y and z along a, b and c. Symmetry, and Kleinman's at low frequency, gives the entries that aren't listed, and all change sign in the inverted crystal.", "A powder's d is Kurtz and Perry's root mean square over orientations, which ignores phase matching. The largest d is a size, without its sign.", "r²SCAN can make the gap of an oxide of Zn far too narrow and the electrons' response too large, as in our tests it made ZnO's d₃₃ three times what Zu et al. (arXiv:2304.14532) measured.", "The remaining notes are on the crystal's structure and ground state.", "The gap in r²SCAN is typically 20 to 30% too narrow, by our tests."], "values": {"powder_d_pm_per_V": 2.55, "largest_d_with_pump_and_harmonic_polarised_alike_pm_per_V": 5.85, "light_polarised_for_that_d": "along c", "d_pm_per_V": {"d33": 5.85, "d31": -1.73, "d32": -1.65}, "refractive_indices_for_light_polarised": {"along a": 1.848, "along b": 1.822, "along c": 1.852}, "miller_ratio_pm_per_V": 0.187}, "structure": {"cell": {"a": 3.265, "b": 5.614, "c": 5.153}, "sites": [["Mg", "2a", 0, 0.1706, 0], ["Zn", "2b", 0.5, 0.3329, 0.5002], ["O", "2a", 0, 0.1638, 0.6163], ["O", "2b", 0.5, 0.3324, 0.1146]], "relaxed_in": "r²SCAN", "starting_structure": "an ordered model of a disordered alloy, made by putting other elements into a structure from the Materials Project or the Crystallography Open Database and relaxing it with the learned potential PET-OMat"}, "ground_state": {"method": "r²SCAN", "program": "dft", "energy_above_hull_meV_per_atom": 51, "magnetic_order": "none"}, "notes_on_the_results": {"notes": ["Miller's ratio is the powder's d over the cube of the mean linear susceptibility. The run bounds its own numerical error at 0.02 pm/V in an entry of d."]}, "run_times": {"this_property": ["r²SCAN DFPT Raman tensors and χ⁽²⁾ with their ground state (8 atoms, 140 k-points, 324-point k-mesh for the density and further k-points of its own for the field's response): 32 s on 16 vCPUs (AMD EPYC)."]}}